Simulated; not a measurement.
{"formula": "Sr3Bi2Se6", "space_group": "R-3m", "property": "band gap under pressure", "method": {"name": "r²SCAN+rVV10, from cells of slightly less and more volume with the shape and atoms relaxed, at 0 K", "program": "dft", "known_error": "In our tests of r²SCAN on nine mostly stiff crystals without moments, the gap's dE/d ln V was on average 1.0 eV from the measured one and its dE/dP 7 meV per GPa, though a soft crystal's error per GPa can be many times that."}, "notes": ["Its molecules, chains or layers are only weakly bound to one another, so the modulus, and any slope per GPa, is rough.", "The remaining notes are on the crystal's structure and ground state.", "The ground state's two gaps alone don't show whether spin–orbit coupling has inverted the bands.", "Without spin–orbit coupling, the gap in r²SCAN+rVV10 of a compound of Pb, Bi or Po can be far wider than the real one, as it is in PbTe and Bi₂Te₃.", "With spin–orbit coupling a gap in r²SCAN+rVV10 is usually too narrow, unless the bands are inverted, so it needn't be nearer the real one than the gap without."], "caution": "Some of these results are doubtful; see the notes after them.", "values": {"gap_slope_with_pressure_meV_per_GPa": null, "gap_slope_with_log_volume_eV": null, "least_direct_gap_slope_with_log_volume_eV": null, "hydrostatic_bulk_modulus_GPa": 38.1}, "structure": {"cell": {"a": 4.297, "c": 61.436}, "sites": [["Sr", "3a", 0, 0, 0], ["Sr", "6c", 0, 0, 0.2734], ["Bi", "6c", 0, 0, 0.4541], ["Se", "6c", 0, 0, 0.0896], ["Se", "6c", 0, 0, 0.1888], ["Se", "6c", 0, 0, 0.3633]], "relaxed_in": "r²SCAN+rVV10", "starting_structure": "a calculated one, made by putting other elements into a structure from the Materials Project or the Crystallography Open Database and relaxing it with the learned potential PET-OMat"}, "ground_state": {"method": "r²SCAN+rVV10", "program": "dft", "energy_above_hull_meV_per_atom": 32, "band_gap_eV": 0.96, "band_gap_with_spin_orbit_eV": 0.39, "magnetic_order": "none"}, "notes_on_the_results": {"notes": ["With 2% less and more volume (steps of 0.02 in ln V), and the shape and atoms relaxed, the pressure changes by +0.85 and −0.68 GPa, which is a bulk modulus of 38.1 GPa. Each 1% of volume changes a by 0.23% and c by 0.54%.", "The r²SCAN+rVV10 gap changes by −47 meV when squeezed and by +69 meV when stretched. Those make no single slope. The squeezed side alone gives a dE/d ln V of 2.36 eV and the stretched side 3.44, and neither counts as a result.", "The least direct gap changes by −47 meV when squeezed and by +69 meV when stretched. Those make no single slope. The squeezed side alone gives a dE/d ln V of 2.36 eV and the stretched side 3.44, and neither counts as a result.", "Spin–orbit coupling more than halves the gap in r²SCAN+rVV10, so these values, which leave it out, may be far off."]}, "run_times": {"this_property": ["r²SCAN+rVV10 relaxation in a fixed cell, 7 runs (11 atoms, 169 k-points): from 8 s (1 step) to 21 s (4 steps) on 16 vCPUs (AMD EPYC), summing to 1.9 min.", "r²SCAN+rVV10 single point with band energies, 3 runs (11 atoms, bands at 15 k-points): from 12 s (100 k-points) to 14 s (49 k-points) on 4 vCPUs (AMD EPYC), summing to 39 s.", "Together these used 32 vCPU-minutes."]}}